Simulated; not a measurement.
{"formula": "LaSc2In2", "space_group": "P4/mbm", "property": "plasma frequency and Fermi velocity", "method": {"name": "r²SCAN", "program": "The DFT code and BoltzTraP2 26.3.1", "known_error": "In our tests on 28 metals, its plasma frequencies missed the measured ones by 13% in the median and were mostly too high, most of all in the magnets Fe and FeSn, at 1.7 and 2.6 times the measured."}, "notes": ["BoltzTraP2 interpolated the bands from 567 irreducible k-points. The sums over the Fermi surface are at 300 K, without spin–orbit coupling. The plasma frequency is Drude's, unscreened. All electrons are taken to have one mean free path λ, which isn't calculated. Correlations that make electrons heavier are left out."], "values": {"plasma_frequency_eV": 2.87, "rms_fermi_velocity_1e5_m_per_s": 3.17, "resistivity_times_mean_free_path_1e-16_ohm_m2": 21.3, "lowest_plasma_frequency_eV": 2.07, "highest_plasma_frequency_eV": 4.02, "resistivity_times_mean_free_path_along_best_axis_1e-16_ohm_m2": 13.0, "resistivity_times_mean_free_path_along_worst_axis_1e-16_ohm_m2": 31.3}, "structure": {"cell": {"a": 8.874, "c": 3.222}, "sites": [["La", "2a", 0, 0, 0], ["Sc", "4g", 0.123, 0.623, 0], ["In", "4h", 0.3267, 0.8267, 0.5]], "relaxed_in": "r²SCAN", "starting_structure": "a calculated one from the Alexandria database"}, "ground_state": {"method": "r²SCAN", "program": "dft", "energy_above_hull_meV_per_atom": 80, "magnetic_order": "none"}, "notes_on_the_results": {"notes": ["The plasma frequency is 2.07 eV in the ab plane and 4.02 along c, with a root mean square of 2.87. On their own k-mesh, these sums have 0.80 states per eV and atom at the Fermi level.", "The resistivity times λ is 31.3 × 10⁻¹⁶ Ω m² in the ab plane and 13.0 along c, with a harmonic mean of 21.3."]}, "run_times": {"this_property": ["r²SCAN single point with band energies (10 atoms, 192 k-points, bands at 45 k-points): 20 s on 4 vCPUs (AMD EPYC).", "r²SCAN single point with band energies, 6 runs (10 atoms, 192 k-points): from 11 s (bands at 225 k-points) to 20 s (bands at 320 k-points) on 16 vCPUs (AMD EPYC), summing to 96 s.", "BoltzTraP2, band interpolation and Boltzmann transport, 4 runs (10 atoms): from 3 s (8 bands, 45 irreducible k-points) to 5 s (9 bands, 567 irreducible k-points) on 4 vCPUs (AMD EPYC), summing to 15 s.", "Together these used 28 vCPU-minutes."]}}